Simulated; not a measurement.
{"formula": "K3Sc3SnSe8", "space_group": "R-3m", "property": "Bader charges", "method": {"name": "r²SCAN+rVV10, with Bader's analysis of the density", "program": "our DFT code", "known_error": "In our tests on over 100 crystals, our DFT code's and VASP's mean charges of an element differed by 0.01 e in the median, and by about 0.3 e at most, in perchlorates, where our DFT code's match a calculation with all the electrons."}, "notes": ["Sites are numbered by element in the order of the structure's list, and are given only where an element's atoms differ by 0.05 e or more.", "A Bader charge is not an oxidation state: in a salt it's usually smaller, and in an alloy it also counts how the atoms share the space.", "Our own script averages the atoms' charges, and gives any maximum of the density on a bond between two like atoms of a non-metal or metalloid to those atoms.", "The values leave out spin–orbit coupling.", "The remaining notes are on the crystal's structure and ground state.", "The ground state's two gaps alone don't show whether spin–orbit coupling has inverted the bands.", "With spin–orbit coupling a gap in r²SCAN+rVV10 is usually too narrow, unless the bands are inverted, so it needn't be nearer the real one than the gap without."], "caution": "The crystal's structure or ground state is in some doubt; see the notes after the results.", "structure": {"cell": {"a": 7.857, "c": 22.98}, "sites": [["K", "9d", 0.5, 0, 0.5], ["Sc", "9e", 0.5, 0, 0], ["Sn", "3a", 0, 0, 0], ["Se", "6c", 0, 0, 0.2681], ["Se", "18h", 0.1662, 0.8338, 0.6008]], "relaxed_in": "r²SCAN+rVV10", "starting_structure": "a calculated one from the Alexandria database"}, "values": {"mean_charges_e": {"K": 0.8, "Sc": 1.83, "Sn": 1.39, "Se": -1.16}, "charges_of_unlike_sites_e": {"Se1": -1.3, "Se2": -1.11}, "mean_basin_volumes_Å3": {"K": 21.5, "Sc": 10.8, "Sn": 17.0, "Se": 36.2}}, "ground_state": {"method": "r²SCAN+rVV10", "program": "our DFT code", "energy_above_hull_meV_per_atom": 10, "magnetic_order": "none"}, "notes_on_the_results": {"notes": ["The remaining notes are on the crystal's structure and ground state.", "In r²SCAN+rVV10, a gap as narrow as this crystal's is often half the real one, or less."]}, "run_times": {"this_property": ["Our DFT code, r²SCAN+rVV10 single point with Bader charges (15 atoms, 100 k-points): 61 s on 4 vCPUs (Intel Xeon)."]}}